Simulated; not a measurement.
{"formula": "Sc2Au2SnSi", "space_group": "Pm", "property": "orbital make-up of the electronic states", "method": {"name": "r²SCAN, with Löwdin's projections of the states", "program": "our DFT code", "known_error": "In our tests on 61 crystals, our DFT code and VASP agreed within 0.05 eV on a centre and 1 point on a share nine times in ten, but another choice of orbitals often changes a share by 10 to 60% of itself, and typically moves a centre by 0.1 eV, or by 0.3 for an early metal's d and 0.7 for a metal's p."}, "notes": ["Our DFT code projects the states on free atoms' orbitals, made orthogonal by Löwdin's method, and our own script averages over energy, so counts and shares are approximate.", "A shell's centre is the mean energy of the middle 80% of its filled states, over all its element's atoms, and its marks are the means around their 10% and 90% points. Its count includes its share of the bonds, so a formally empty shell has one too.", "Energies are from the valence-band top, and states are counted down to −12 eV, or −17 for Sc 3d, Sn 5s, Sn 5p and Si 3p. A shell may have gaps between its marks, so its centre is a mean and needn't be a level. Weight in a distant band can pull a mark far out, and the centre too.", "The shares of the highest filled and the lowest empty state are means over any states that are degenerate with them. Those within 0.3 eV can differ, since a flatter band nearby can outweigh that state.", "The rest of the states lies in shells that aren't named, such as most elements' outer s, or in no orbital, as between the atoms. Most metals' empty p shells aren't projected on, so their neighbours' counts and shares take in part of that weight.", "The d shell of Sc is wide enough to take in part of the neighbours' states, so its weight in the filled states can be too high.", "These states are calculated without spin–orbit coupling, which would split Au 5d and Sn 5p, and could mix or swap the make-up of the band edges.", "The remaining notes are on the crystal's structure and ground state.", "The ground state's band edges weren't searched for again with spin–orbit coupling, so its gap with that may be too wide. The ground state's two gaps alone don't show whether spin–orbit coupling has inverted the bands.", "In an intermetallic compound, boride, carbide or silicide of a transition metal, the gap in r²SCAN can be too wide as well as too narrow.", "With spin–orbit coupling a gap in r²SCAN is usually too narrow, unless the bands are inverted, so it needn't be nearer the real one than the gap without."], "values": {"filled_shells": {"Sc 3d": {"electrons_per_atom": 1.9, "centre_eV": -2.52, "lower_mark_eV": -6.7, "upper_mark_eV": -0.6}, "Au 5d": {"electrons_per_atom": 9.5, "centre_eV": -5.87, "lower_mark_eV": -6.6, "upper_mark_eV": -4.8}, "Sn 5s": {"electrons_per_atom": 1.5, "centre_eV": -7.88, "lower_mark_eV": -9.6, "upper_mark_eV": -3.6}, "Sn 5p": {"electrons_per_atom": 3.3, "centre_eV": -2.89, "lower_mark_eV": -6.3, "upper_mark_eV": -1.0}, "Si 3p": {"electrons_per_atom": 3.3, "centre_eV": -3.0, "lower_mark_eV": -6.4, "upper_mark_eV": -1.1}}, "shares_within_0.3_eV_of_the_valence_band_top_percent": {"Sc 3d": 70, "Sn 5p": 11, "Si 3p": 7, "Au 5d": 1, "the rest": 10}, "shares_within_0.3_eV_of_the_conduction_band_bottom_percent": {"Sc 3d": 59, "Si 3p": 12, "Sn 5p": 11, "Au 5d": 11, "the rest": 7}, "shares_of_the_highest_filled_state_percent": {"Sc 3d": 82, "Sn 5p": 4, "Si 3p": 2, "the rest": 12}, "shares_of_the_lowest_empty_state_percent": {"Sc 3d": 58, "Si 3p": 13, "Sn 5p": 12, "Au 5d": 12, "the rest": 5}}, "structure": {"cell": {"a": 10.932, "b": 4.467, "c": 10.933, "beta": 109.47}, "sites": [["Sc", "1a", 0, 0, 0], ["Sc", "1a", 0.2444, 0, 0.7324], ["Sc", "1a", 0.4879, 0, 0.486], ["Sc", "1a", 0.7358, 0, 0.2387], ["Sc", "1b", 0.1175, 0.5, 0.3666], ["Sc", "1b", 0.3679, 0.5, 0.1181], ["Sc", "1b", 0.6248, 0.5, 0.8664], ["Sc", "1b", 0.8596, 0.5, 0.608], ["Au", "1a", 0.2472, 0, 0.4862], ["Au", "1a", 0.4885, 0, 0.2448], ["Au", "1a", 0.7554, 0, 0.0007], ["Au", "1a", 0.992, 0, 0.7398], ["Au", "1b", 0.1209, 0.5, 0.1261], ["Au", "1b", 0.37, 0.5, 0.8524], ["Au", "1b", 0.6053, 0.5, 0.6043], ["Au", "1b", 0.8552, 0.5, 0.353], ["Sn", "1a", 0.4938, 0, 0.9883], ["Sn", "1a", 0.7407, 0, 0.7393], ["Sn", "1a", 0.9891, 0, 0.4861], ["Sn", "1b", 0.1196, 0.5, 0.8662], ["Si", "1a", 0.2431, 0, 0.2424], ["Si", "1b", 0.3671, 0.5, 0.6111], ["Si", "1b", 0.6129, 0.5, 0.3628], ["Si", "1b", 0.8699, 0.5, 0.1174]], "relaxed_in": "r²SCAN", "starting_structure": "a calculated one from the Open Quantum Materials Database"}, "ground_state": {"method": "r²SCAN", "program": "our DFT code", "energy_above_hull_meV_per_atom": 50, "magnetic_order": "none"}, "run_times": {"this_property": ["Our DFT code, r²SCAN single point with density of states (24 atoms, 63 k-points, 468-point k-mesh for the density of states): 5.2 min on 16 vCPUs (Intel Xeon)."]}}